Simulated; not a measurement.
{"step": "Al(CH3)2* + IrCl(CO)3* → Al(CH3)2Cl* + Ir(CO)3*", "face": "IrAl(110)", "about": "Part of a network of reactions for the thermal atomic layer deposition of IrAl on itself. The slab was cut from the crystal at rev-vdW-DF2's lattice (a = 3.006 Å), and is 6.5 Å thick, with its lowest 50% of atoms held and Al and Ir outermost. In rev-vdW-DF2 it had the lowest surface energy, by only 1 to 3%, of 8 endings of 5 low-index faces that aren't polar, each in its smallest cell, at chemical potentials midway between those of the film's equilibria with its two neighbouring solids. In rev-vdW-DF2's tests of this slab with Cl, CO and an adatom, a finer k-mesh than the energies' moved an energy of adsorption by up to 0.04 eV (2.2%), a wider cell (where the site was the same) by 0.02 eV (1.0%), and more held layers by 0.08 eV (4.1%), where the percentages are of those energies' mean size.", "method": "Plane-wave PAW DFT in our DFT code. rev-vdW-DF2 made the structures and vibrations, from starts that learned potentials proposed, and r²SCAN+rVV10, optB88-vdW and RPBE are single points on those structures. optB88-vdW is close kin to rev-vdW-DF2, so their agreement shows little, and RPBE has no dispersion, so it binds large fragments too weakly. A star marks what is adsorbed. Each fragment is alone in its cell on a clean face, where a film that grows is crowded and rough. Energies are electronic, with no zero-point energy unless they say so. The slab is Al56Ir56, with its lowest 56 atoms held, in a cell of 1.79 nm² by 25 Å, with a dipole correction. Its k-mesh is 2×2 shifted for structures and 2×2 shifted for energies, which are extrapolated from a Gaussian smearing of 0.2 eV. Each energy had a search for lower electronic states. rev-vdW-DF2's also tested for a magnet, and the other methods have spin only where it found one. Wavenumbers are with the slab held still, so by the reduced mass the stretch of a bond to one of its atoms is too low, by up to about half where that atom is much the lighter. Reactants and products are each at their lowest found, and apart, from runs that aren't among those timed here. For a metal complex that any cycle doses, a whole silane, H2, O2, O3 and N2O, that is only among the forms in which it lands from the gas. Atoms count as bonded within 1.22 times the sum of their covalent radii plus 0.1 Å, and hollows of different stacking aren't told apart.", "search": "The learned potential PET-MAD began 18 scans and 40 guesses with the bonds half made, and refined the lowest, which it also tried at 24 other places. Another learned potential climbed from 32 copies of the lowest tops. DFT tried 3 of the lowest paths, and a lower one may exist. Moves between sites and conformers are taken to be faster than the step. One calculator jumped between all these structures, which is the likely cause of any warning on its trajectory's energy.", "known_errors": ["Against 15 barriers of small molecules on Ru, Rh, Ir and NiAl, derived from measurements (three are those of functionals that match molecular beams, one of them RPBE), the mean absolute error was 0.41 eV (46% of the mean size) in rev-vdW-DF2, 0.50 (55%) in r²SCAN+rVV10, 0.35 (39%) in optB88-vdW and 0.16 (18%) in RPBE. On average rev-vdW-DF2 put the 7 from the gas 0.56 eV (77%) too low, the 5 splittings on the surface 0.29 eV (31%) too low and the 3 recombinations 0.28 eV (22%) too high. In rev-vdW-DF2, 29 differences between them of over 0.2 eV (0.87 on average) were 58% off, and 86% had the right sign. So rev-vdW-DF2 missed our pass mark (0.2 eV and 25%, with differences under 50% off and 85% right in sign). RPBE met it. Trends between faces are barely tested. No measured case had a halogen, a precursor or a large ligand, or was on Mo or a silicide.", "In all 26 whole reactions that were checked against tabulated enthalpies (of metal halides, carbonyls and RuO₄), all four methods put the way from the gaseous precursor to the film too far uphill, by a mean 1.6 to 1.9 eV a molecule (47% to 57% of the mean size). Their spread doesn't show this error, and how it's shared among the steps is unknown.", "A random 162 steps were searched again on PET-MAD alone, about three times as hard and from another seed. In rev-vdW-DF2 its top was over 0.1 eV lower (about 14% of a typical barrier) in 24, and that much higher in 11. Only 10 of the lower ones were converged saddles that lead to the products, and those were at most 0.5 eV lower.", "As a test of the program alone, VASP made r²SCAN+rVV10 single points on the same structures for 1099 steps of smaller fragments without spin. Its barriers differed from our DFT code's by a mean 0.004 eV (0.6% of their mean size), and by at most 0.03."], "outcome": "The top is a saddle that was converged on DFT's forces, with a negative curvature along its mode. DFT relaxations from its two sides gave the structures before and after it. Those could stop at 0.05 eV/Å, so either may be a shelf and no true minimum.", "top_above_the_reactants_eV": {"r²SCAN+rVV10": 0.6, "optB88-vdW": 0.16, "RPBE": 0.26}, "reaction_energy_eV": {"rev-vdW-DF2": -0.86, "r²SCAN+rVV10": -0.78, "optB88-vdW": -0.96, "RPBE": -1.07, "range": "0.29 eV, 32% of their mean size (0.18 eV without RPBE)", "signs": "agree"}, "rates": {"about": "By transition-state theory, at kT/h over the highest in free energy of the top and the two sides, with no tunnelling, diffusion or count of equivalent paths. Where two fragments meet, a constant is per site, and is to be multiplied by both coverages. The adsorbate's atoms vibrate harmonically on a rigid slab, with imaginary modes and those under 50 cm⁻¹ raised to that, which understates the entropy of what is loosely bound.", "°C": [200, 300, 400], "forward": {"rev-vdW-DF2_zero_point_change_to_the_top_eV": -0.05, "rev-vdW-DF2_prefactor_over_the_top_at_300_°C_per_s": "8.4e+12", "log10_rate_constant_per_s": {"rev-vdW-DF2": [9.2, 9.9, 10.4], "r²SCAN+rVV10": [7.0, 8.1, 8.8], "optB88-vdW": [11.6, 11.9, 12.1], "RPBE": [10.6, 11.1, 11.4], "range": [4.6, 3.8, 3.3], "range_without_RPBE": [4.6, 3.8, 3.3]}}, "backward": {"rev-vdW-DF2_zero_point_change_to_the_top_eV": -0.04, "rev-vdW-DF2_prefactor_over_the_top_at_300_°C_per_s": "6.2e+12", "log10_rate_constant_per_s": {"rev-vdW-DF2": [-0.1, 2.2, 3.8], "r²SCAN+rVV10": [-1.5, 1.0, 2.8], "optB88-vdW": [1.2, 3.3, 4.7], "RPBE": [-0.9, 1.5, 3.2], "range": [2.7, 2.3, 1.9], "range_without_RPBE": [2.7, 2.3, 1.9]}}}, "in_rev-vdW-DF2": {"apart": {"Al(CH3)2*": "Al to 2 Al and 2 Ir; C to 1 Ir", "IrCl(CO)3*": "Ir to 1 Al and 2 Ir; C to 1 Al and 1 Ir; O to 1 Al; C to 1 Ir; Cl to 1 Al and 1 Ir", "Al(CH3)2Cl*": "Al to 2 Al and 2 Ir; C to 1 Ir; Cl to 1 Al", "Ir(CO)3*": "Ir to 2 Al and 2 Ir; C to 1 Ir (×2)"}, "along_the_path": {"before": {"eV_against_the_top_on_the_structures_mesh": -0.34, "parting_Ir10–Cl17_Å": 2.58, "forming_Al1–Cl17_Å": 5.13, "bonded": "Al to 2 Al and 2 Ir; Ir to 1 Al and 2 Ir; C to 1 Ir (×2); Cl to 1 Al and 1 Ir"}, "top": {"eV_against_the_top_on_the_structures_mesh": 0.0, "parting_Ir10–Cl17_Å": 2.9, "forming_Al1–Cl17_Å": 2.53, "bonded": "Al to 1 Al and 1 Ir; Ir to 1 Al and 2 Ir; C to 1 Ir (×2); Cl to 1 Al"}, "after": {"eV_against_the_top_on_the_structures_mesh": -0.38, "parting_Ir10–Cl17_Å": 3.81, "forming_Al1–Cl17_Å": 2.39, "bonded": "Al to 1 Al and 1 Ir; Ir to 1 Al and 2 Ir; C to 1 Ir (×2); Cl to 1 Al"}}, "at_the_top": {"bonds_to_the_slab_Å": {"Al1–Ir(s)": [2.55], "Al1–Al(s)": [2.95], "Ir10–Al(s)": [2.44], "Ir10–Ir(s)": [2.78, 3.0], "C11–Ir(s)": [1.93], "C15–Ir(s)": [2.02], "Cl17–Al(s)": [2.42]}, "own_bonds_Å": {"Al1–C2": 1.97, "Al1–C6": 2.0, "Ir10–C11": 2.18, "C11–O12": 1.18, "Ir10–C13": 1.89, "C13–O14": 1.15, "Ir10–C15": 2.04, "C15–O16": 1.19, "Al1–Cl17": 2.53}, "bader_charge_e": -0.84, "bader_charges_e": {"Al1": 2.17, "C2": -0.7, "C6": -0.74, "Ir10": -0.04, "C11": 0.75, "O12": -1.07, "C13": 0.96, "O14": -1.08, "C15": 0.78, "O16": -1.09, "Cl17": -0.77}, "work_function_eV": {"clean": 5.18, "with_it": 5.43}, "d_band_centre_of_the_bonded_atoms_when_clean_eV": -1.7, "largest_move_of_a_slab_atom_Å": 0.23, "wavenumbers_cm-1": "42i 36 46 57 66 73 74 90 92 114 123 125 135 150 159 177 187 198 208 238 240 337 361 382 423 425 451 473 498 537 542 553 595 640 646 700 1159 1178 1374 1388 1391 1402 1750 1817 2012 2894 2918 2958 2980 2992 3032", "structure_Å": "Al1 0.00 0.00 2.29; C2 -0.74 1.32 3.55; H3 -0.18 1.30 4.50; H4 -0.77 2.35 3.19; H5 -1.77 1.01 3.77; C6 -0.29 -1.88 2.93; H7 -1.37 -2.06 3.03; H8 0.15 -2.76 2.44; H9 0.15 -1.86 3.95; Ir10 4.14 2.25 2.07; C11 2.10 2.98 1.82; O12 1.57 3.40 2.79; C13 5.47 1.71 3.30; O14 6.28 1.37 4.04; C15 4.83 4.17 1.95; O16 5.05 4.89 2.87; Cl17 2.51 -0.09 2.59; Al(s) -0.01 -1.92 0.05; Ir(s) -0.07 0.66 -0.17; Al(s) 4.99 1.45 -0.07; Ir(s) 4.89 4.21 -0.07; Ir(s) 2.35 2.54 -0.04; Al(s) 2.41 -0.19 0.18"}}, "notes": ["Whatever has over nine atoms other than H is in a wider cell than the rest. Each energy is taken against its own cell's clean slab."], "run_times": ["a search for a fragment's poses with the learned potential PET-MAD (121 atoms): 572 s on 16 vCPUs (Intel Xeon).", "a search for a step's saddles with the learned potential PET-MAD (129 atoms): 2,022 s on 16 vCPUs (AMD EPYC).", "rev-vdW-DF2 search for a saddle and its ends in our DFT code, with the learned potential PET-MAD choosing the steps, 3 runs (129 atoms): 400 to 1,847 s each on 16 vCPUs (AMD EPYC).", "rev-vdW-DF2 relaxation of a slab in our DFT code (112 atoms): 81 s on 16 vCPUs (AMD EPYC).", "rev-vdW-DF2 single point on a slab in our DFT code, with a search for lower electronic states, 3 runs (112 to 129 atoms): 57 to 543 s each on 16 vCPUs (AMD EPYC).", "r²SCAN+rVV10 single point on a slab in our DFT code, with a search for lower electronic states, 2 runs (112 to 129 atoms): 199 to 245 s each on 16 vCPUs (AMD EPYC).", "optB88-vdW single point on a slab in our DFT code, with a search for lower electronic states, 2 runs (112 to 129 atoms): 75 to 141 s each on 16 vCPUs (AMD EPYC, Intel Xeon).", "RPBE single point on a slab in our DFT code, with a search for lower electronic states, 2 runs (112 to 129 atoms): 50 to 157 s each on 16 vCPUs (AMD EPYC, Intel Xeon).", "searches for saddles and their ends with a learned potential, and not DFT (129 atoms): 36 s on one shared H100.", "rev-vdW-DF2 force constants of an adsorbate by finite differences in our DFT code, 3 runs (129 atoms): 764 to 1,422 s each on 16 vCPUs (AMD EPYC, Intel Xeon)."]}